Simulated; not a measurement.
{"formula": "Na2Po", "space_group": "Fm-3m", "property": "effective masses", "method": {"name": "r²SCAN+rVV10 without spin–orbit coupling or phonons, as the bare bands' conductivity masses, averaged over each edge's carriers at 300 K", "program": "The DFT code and BoltzTraP2 26.3.1", "known_error": "Without spin–orbit coupling, masses in compounds of Tl, Pb, Bi, Po or At can be far off, and in our tests on two lead chalcogenides were about four times the measured ones or more."}, "notes": ["The distance to the next band is the least at one k-point, among the states within 0.1 eV of the edge.", "Spin–orbit coupling on its heavy atoms can change the masses markedly.", "Spin–orbit coupling splits a degenerate valence top, and in our tests on nine cubic crystals made the holes' density-of-states mass 1.8 times lighter.", "The remaining notes are on the crystal's structure and ground state.", "Nearly all the compounds of Po from which the hull is built are copies of like elements' compounds, so a missing competing phase is likelier than usual.", "Without spin–orbit coupling, the gap in r²SCAN+rVV10 of a compound of Pb, Bi or Po can be far wider than the real one, as it is in PbTe and Bi₂Te₃.", "With spin–orbit coupling a gap in r²SCAN+rVV10 is usually too narrow, so it needn't be nearer the real one than the gap without."], "structure": {"cell": {"a": 7.416}, "sites": [["Na", "8c", 0.25, 0.25, 0.25], ["Po", "4a", 0, 0, 0]], "relaxed_in": "r²SCAN+rVV10", "starting_structure": "a guess, made by putting other elements into another crystal's structure, with its cell estimated from like compounds, by learned potentials and a fit to DFT's volumes"}, "values": {"electron_mass_mₑ": 0.18, "electron_density_of_states_mass_mₑ": 0.17, "effective_density_of_conduction_states_at_300_K_per_cm3": 1.8e+18, "conduction_bottom_at": "Γ", "distance_to_the_next_conduction_band_eV": 4.09, "hole_mass_mₑ": 1.5, "hole_density_of_states_mass_mₑ": 5.4, "effective_density_of_valence_states_at_300_K_per_cm3": 3.1e+20, "valence_top_at": "Γ", "distance_to_the_next_valence_band_eV": 0.0}, "ground_state": {"method": "r²SCAN+rVV10", "program": "dft", "energy_above_hull_meV_per_atom": 0, "magnetic_order": "none"}, "notes_on_the_results": {"notes": ["Three bands meet at the valence top, to within 5 meV."]}, "run_times": {"this_property": ["r²SCAN+rVV10 single point with band energies, 6 runs (3 atoms, 5×5×5 k-mesh): from 6 s (bands at 29 k-points) to 15 s (bands at 320 k-points) on 4 vCPUs (AMD EPYC), summing to 58 s.", "BoltzTraP2, band interpolation and Boltzmann transport (3 atoms, 4 bands, 388 irreducible k-points): 17 s on 4 vCPUs (AMD EPYC).", "Together these used 5.0 vCPU-minutes."]}}